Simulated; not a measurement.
{"formula": "Sr2InSi2", "space_group": "Cmmm", "property": "electric field gradients and quadrupole couplings", "method": {"name": "r²SCAN", "program": "dft", "known_error": "In our tests on 74 crystals, 83 quadrupole couplings of various elements lay typically 10% from the measured ones, and within 25% four times in five, though small ones can be far off."}, "notes": ["The gradients are for atoms at rest. Vzz is the tensor's principal value of largest size. A coupling is the size of eQVzz/h, for the isotope's tabulated quadrupole moment Q (Stone, IAEA, INDC(NDS)-0833, 2021).", "Spin–orbit coupling is left out, which can move the gradients at and beside In. In our tests it moved some heavy elements' by next to nothing, and Bi's in Bi₂Se₃ by over half."], "caution": "Some of these results are doubtful; see the notes after them.", "structure": {"cell": {"a": 3.92, "b": 15.062, "c": 4.634}, "sites": [["Sr", "4i", 0, 0.1307, 0], ["In", "2c", 0.5, 0, 0.5], ["Si", "4j", 0, 0.2954, 0.5]], "relaxed_in": "r²SCAN", "starting_structure": "a calculated one from the Alexandria database"}, "values": {"sites": {"Sr": {"Vzz_1e21_V_per_m2": 2.14, "asymmetry": 0.82, "isotope": "87Sr", "quadrupole_coupling_size_MHz": 15.8, "highest_NQR_line_MHz": 2.48}, "In": {"Vzz_1e21_V_per_m2": -7.44, "asymmetry": 0.76, "Vzz_axis": "along c", "isotope": "115In", "quadrupole_coupling_size_MHz": 139, "highest_NQR_line_MHz": 22.0}, "Si": {"Vzz_1e21_V_per_m2": -2.43, "asymmetry": 0.44}}}, "ground_state": {"method": "r²SCAN", "program": "dft", "energy_above_hull_meV_per_atom": 49, "magnetic_order": "none"}, "notes_on_the_results": {"notes": ["At In, a coarser mesh of k-points changes the gradient by 5%.", "By Löwdin's projections, In's p orbital along the axis of Vzz holds 0.79 electrons, and the two across it 0.61 each on average. These counts move charge from anions to cations, so they compare only between sites with like neighbours, and to about 0.03 electron. In our tests an imbalance of under 0.2 electron followed the gradient poorly.", "At Sr and Si, a coarser mesh of k-points may change the gradient by up to a quarter, or by 0.04 × 10²¹ V/m² where it is small.", "Where the asymmetry is near 1, Vzz's sign and axis say little."]}, "run_times": {"this_property": ["r²SCAN single point with electric field gradients (5 atoms, 2,940 k-points): 7 s on 16 vCPUs (AMD EPYC).", "r²SCAN single point with electric field gradients (5 atoms, 1,512 k-points): 26 s on 4 vCPUs (AMD EPYC).", "r²SCAN single point (5 atoms, 720 k-points): 19 s on 4 vCPUs (AMD EPYC).", "Together these used 4.9 vCPU-minutes."]}}